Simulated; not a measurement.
{"formula": "AuPCl4", "space_group": "P2_1/c", "property": "relaxed structure and formation energy", "method": {"name": "r²SCAN+rVV10", "program": "dft", "known_error": "On crystals of molecules or chains in our tests, it missed measured formation enthalpies by 0.07 eV per atom and volumes by 3% on average. Its competing phases and elements may have used any of our builds. Put on one zero, their energies agreed within 0.13 meV per atom in nine of ten, but about one magnetic run in fifty ended in another state."}, "notes": ["A learned potential took the relaxation's first steps, and DFT finished it. No distortion of lower symmetry was looked for, except any that an order of spins or orbitals brings, so the crystal may be unstable against one.", "The values with spin–orbit coupling rest on a further run, with no atom moved. All the others leave it out.", "The hull is built from a list of measured and predicted phases of these elements, in the same method. Most of those were relaxed by a learned potential and then loosely by DFT, which in a few left the potential's cell as it was.", "In our tests the cohesive energies of 22 transition metals missed by 0.4 eV per atom on average, and a compound carries its elements' errors in proportion.", "The cohesive energy is relative to free atoms, and not to free molecules.", "A label such as Cl1 counts that element's sites, in the structure's order.", "The formation energy is relative to fcc Au, black P (measured enthalpies usually start from red P or else from white P, which lies higher) and Cl₂ molecules.", "Our list of phases has no other structure of this formula, so none was compared.", "In a crystal of molecules, the gap in r²SCAN+rVV10 was typically 35 to 45% narrower than by G₀W₀ in our tests.", "With spin–orbit coupling a gap in r²SCAN+rVV10 is usually too narrow, so it needn't be nearer the real one than the gap without."], "values": {"formation_energy_eV_per_atom": -0.766, "energy_above_hull_meV_per_atom": 0, "cohesive_energy_eV_per_atom": 2.87, "band_gap_eV": 2.38, "gap_is_direct": false, "least_direct_gap_eV": 2.44, "density_g_per_cm3": 3.94, "volume_Å3_per_atom": 25.94, "magnetic_order": "none", "formation_energy_with_spin_orbit_eV_per_atom": -0.761, "band_gap_with_spin_orbit_eV": 2.25, "least_direct_gap_with_spin_orbit_eV": 2.31, "dimensions_of_bonding": 0, "is_polar": false, "nearest_neighbours_Å": {"P–Cl": 2.01, "Au–P": 2.2, "Au–Cl": 2.3}, "neighbours": {"Au": "1 P at 2.20 Å and 1 Cl at 2.30 Å (P–Au–Cl 179°)", "P": "3 Cl at 2.01 Å and 1 Au at 2.20 Å", "Cl1": "1 Au at 2.30 Å", "Cl2": "1 P at 2.01 Å", "Cl3": "1 P at 2.01 Å", "Cl4": "1 P at 2.01 Å"}, "shortest_distances_of_other_pairs_Å": {"Au–Au": 3.03}, "lowest_mixture_of_other_formulas": [{"formula": "PCl3", "space_group": "P2_12_12_1", "share_of_atoms": 0.533, "formation_energy_eV_per_atom": -0.875, "structure_is_by_analogy": true}, {"formula": "AuPCl8", "space_group": "Imma", "share_of_atoms": 0.333, "formation_energy_eV_per_atom": -0.737, "structure_is_from": "the Materials Project"}, {"formula": "Au", "share_of_atoms": 0.133}], "energy_above_that_mixture_meV_per_atom": -53}, "structure": {"cell": {"a": 7.231, "b": 14.439, "c": 5.997, "beta": 96.12}, "sites": [["Au", "4e", 0.0437, 0.2355, 0.0247], ["P", "4e", 0.2606, 0.1281, 0.031], ["Cl", "4e", 0.1772, 0.65, 0.9797], ["Cl", "4e", 0.1976, 0.0139, 0.8467], ["Cl", "4e", 0.3457, 0.0765, 0.3363], ["Cl", "4e", 0.4966, 0.1718, 0.9159]], "relaxed_in": "r²SCAN+rVV10", "before_relaxation": {"source": "a measured one from the Crystallography Open Database", "space_group": "P2_1/c", "cell": {"a": 7.237, "b": 14.52, "c": 6.091, "beta": 95.99}, "sites": [["Au", "4e", 0.0395, 0.2338, 0.0204], ["P", "4e", 0.2559, 0.1274, 0.0266], ["Cl", "4e", 0.1772, 0.6522, 0.9827], ["Cl", "4e", 0.196, 0.0156, 0.8434], ["Cl", "4e", 0.3394, 0.0753, 0.3241], ["Cl", "4e", 0.4917, 0.171, 0.9183]]}}, "measured": ["Measured at an unlisted temperature: a = 7.237 Å, b = 14.520 Å, c = 6.091 Å and β = 95.99° (Journal of Crystallographic and Spectroscopic Research, 1992; COD 1510094). The relaxed volume is 2.2% smaller. In the measured cell, the relaxed fractional coordinates put every atom within 0.09 Å of its measured place."], "notes_on_the_results": {"notes": ["The strongest bonds, judged by their lengths, form separate AuPCl₄ groups, and the shortest contact between those is Au–Au at 3.03 Å.", "No moments survive from a start with parallel spins.", "The band gap is indirect, from the zone-boundary point k = (0.5, 0, 0) to Γ. The least direct gap lies at Γ. Here k is in the reciprocal axes of the conventional cell."]}, "run_times": {"relaxation_and_ground_state": ["r²SCAN+rVV10 single point (24 atoms, 18 k-points, spin-polarised): 13 s on 16 vCPUs (AMD EPYC).", "r²SCAN+rVV10 single point (24 atoms, 12 k-points): 22 s on 4 vCPUs (Intel Xeon).", "r²SCAN+rVV10 relaxation, 2 runs (24 atoms): 13 s (60 k-points, 2 steps) and 17 s (18 k-points, 8 steps) on 16 vCPUs (AMD EPYC).", "r²SCAN+rVV10 single point with band energies, 2 runs (24 atoms, 16 k-points): 8 s (bands at 20 k-points) and 14 s (bands at 57 k-points) on 16 vCPUs (AMD EPYC).", "r²SCAN+rVV10+SOC single point with band energies, 2 runs (24 atoms, 12 k-points): 15 s (bands at 11 k-points) and 19 s (with a search for the band edges over many further k-points) on 16 vCPUs (AMD EPYC).", "Together these used 28 vCPU-minutes."]}}